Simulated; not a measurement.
{"formula": "AgGaSiO4", "space_group": "I-4", "property": "refractive index and optical absorption", "method": {"name": "r²SCAN by independent particles, moved to HSE06's gap, without excitons, local fields, phonons or spin–orbit coupling", "program": "dft", "known_error": "In our tests on 54 crystals with direct gaps over 1.2 eV, it missed the refractive index measured below the gap by 3% on average, while Abbe numbers were about a quarter too high, and absorption near the edge was often only half the measured."}, "notes": ["The onsets share the error of HSE06's gap. In our tests on 80 compounds of Cu or Ag, HSE06 missed the measured gap by 0.35 eV on average, and was usually too narrow.", "The remaining notes are on the crystal's structure and ground state.", "r²SCAN puts Cu's and Ag's filled d levels too high, so such a compound's gap is typically 0.8 to 1.5 eV too narrow, and can close."], "caution": "Some of these results are doubtful; see the notes after them.", "structure": {"cell": {"a": 5.064, "c": 7.623}, "sites": [["Ag", "2a", 0, 0, 0], ["Ga", "2b", 0, 0, 0.5], ["Si", "2c", 0, 0.5, 0.25], ["O", "8g", 0.1366, 0.2705, 0.369]], "relaxed_in": "r²SCAN", "starting_structure": "a calculated one from the Alexandria database"}, "values": {"refractive_index_at_long_wavelengths": 1.69, "electronic_permittivity": 2.86, "refractive_index_at_589_nm": 1.71, "refractive_index_at_589_nm_by_polarisation": {"across c": 1.72, "along c": 1.7}, "birefringence_at_long_wavelengths": 0.013, "birefringence_at_589_nm": 0.014, "abbe_number": 47, "onset_of_direct_absorption_at_1_per_μm_eV": 4.37, "onset_above_band_gap_eV": 0.79, "onset_of_direct_absorption_at_10_per_μm_eV": 6.39, "direct_absorption_at_589_nm_per_μm": 0, "efficiency_of_an_ideal_solar_cell_0.5_μm_thick_by_direct_absorption_percent": 0.0}, "ground_state": {"method": "r²SCAN", "program": "dft", "energy_above_hull_meV_per_atom": 48, "magnetic_order": "none"}, "notes_on_the_results": {"notes": ["Every transition is moved up by 1.40 eV, which makes the least direct gap 4.09 eV, as in HSE06. The band gap in HSE06 is 3.58 eV, and without phonons nothing is absorbed between the two.", "The transition across r²SCAN's least direct gap, at Γ, is weak: its Kane energy 2|p|²/m is 0.23 eV, as a mean over polarisations (0.00 across c and 0.68 along c). The first transition at that point whose mean Kane energy is 1 eV or more lies 2.09 eV higher.", "Some polarisation reaches 1 per μm at 4.14 eV, and at 4.39 eV all of them do, a spread of 0.25 eV. By axis, it is first reached at 4.39 eV across c and 4.14 eV along c.", "Up to 11 eV, the mean ε₂, smoothed, has a peak of 2.7 at 10.5 eV.", "Spin–orbit coupling, which is left out, narrows the band gap by 0.06 eV, and may move the onsets by as much."]}, "run_times": {"this_property": ["HSE06 single point with band energies (7 atoms, 5×5×5 k-mesh, bands at 5 k-points): 20 s on 16 vCPUs (AMD EPYC).", "r²SCAN single point with independent-particle optics, 2 runs (7 atoms, 6×6×6 k-mesh): 10 s (1 k-point for the optics, 12 empty bands) and 82 s (22 empty bands) on 4 vCPUs (AMD EPYC).", "Together these used 11 vCPU-minutes."]}}